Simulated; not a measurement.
{"formula": "Ti4Ge3Si", "space_group": "P2_1/m", "property": "surface energy and work function", "of": {"face": "(0 1 4)", "termination": "Ti4Ge3Si, with Ti4Ge3Si at 0.63 Å beneath it as cut"}, "method": {"name": "r²SCAN on a slab", "program": "dft", "known_error": "In our r²SCAN tests, work functions were 0.2 eV too low on average and up to 0.7 (37 faces of 16 crystals), and five elements' mean surface energies within 21% of measurement; compounds' are untested."}, "notes": ["The surface stress is rough: in our test on one face of a metal, it went from 0.8 to 1.9 N/m with the mesh and the thickness.", "The slab is bare and stoichiometric. A learned potential (PET-OMat) chose its cut and starting positions, from which r²SCAN relaxed it. A reconstruction may have been missed, and no other thickness was tried."], "values": {"surface_energy_J_per_m2": 1.23, "work_function_eV": 4.37, "tensile_surface_stress_averaged_over_directions_N_per_m": 2.5, "outer_atoms_move_out_from_slab_middle_A": {"Ti": -0.19, "Ge": 0.15, "Si": 0.07}}, "structure": {"cell": {"a": 5.078, "b": 3.701, "c": 13.306, "beta": 90.22}, "sites": [["Ti", "2e", 0.1244, 0.25, 0.3367], ["Ti", "2e", 0.1334, 0.25, 0.8349], ["Ti", "2e", 0.3629, 0.25, 0.5926], ["Ti", "2e", 0.3672, 0.25, 0.0892], ["Ge", "2e", 0.6518, 0.25, 0.7735], ["Ge", "2e", 0.8376, 0.25, 0.5248], ["Ge", "2e", 0.8414, 0.25, 0.0261], ["Si", "2e", 0.6491, 0.25, 0.2731]], "relaxed_in": "r²SCAN", "starting_structure": "an ordered model of a disordered alloy, made by putting other elements into a structure from the Materials Project or the Crystallography Open Database and relaxing it with the learned potential PET-OMat", "slab": {"atoms": 80, "thickness_A": 12.4, "surface_cell": {"a": 5.08, "b": 19.9, "gamma": 90.1}}}, "ground_state": {"method": "r²SCAN", "program": "dft", "energy_above_hull_meV_per_atom": 32, "magnetic_order": "none"}, "notes_on_the_results": {"notes": ["The cut breaks 17.8 Ti–Ge (2.60 to 2.95 Å), 13.9 Ti–Ti (3.21 to 3.43 Å), 5.9 Ti–Si (2.57 to 2.83 Å), 2.0 Ge–Ge (2.55 to 2.57 Å) and 2.0 Ge–Si (2.48 Å) bonds per nm², for the two new faces together."]}, "run_times": {"this_property": ["The learned potential PET-OMat, first guess at the structure, which DFT may not use (16 atoms): 8 s on 4 vCPUs (Intel Xeon).", "The learned potential PET-OMat, screening and relaxations of candidate slabs, 3 runs (at most 112 atoms): from 32 s (1 face) to 3.3 min (15 faces) on 16 vCPUs, summing to 4.8 min.", "r²SCAN relaxation in a fixed cell, 4 runs (cell with vacuum, 5 steps): from 18 s (16 atoms, 80 k-points) to 1.9 min (80 atoms, 16 k-points) on 16 vCPUs (AMD EPYC), summing to 4.2 min.", "r²SCAN single point, 7 runs: from 21 s (16 atoms, 165 k-points, cell with vacuum) to 1.7 min (80 atoms, 33 k-points, cell with vacuum) on 16 vCPUs, summing to 6.1 min.", "Together these used 4.0 vCPU-hours.", "These runs were for 4 cuts of its faces together."]}}